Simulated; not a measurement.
{"material": "amorphous Si₆₃Al₃₂Ca₅ oxide", "nominal_atomic_percent": {"Al": 11.47, "Ca": 1.79, "O": 64.16, "Si": 22.58}, "how_its_cells_were_made": "The learned potential PET-MAD-S 1.6 cooled 6 melts of about 101 atoms (starting temperature 3800 to 4300 K) at 83 to 95 K/ps, with its pressure corrected to DFT's, to 45% of their starting temperature, and then to 300 K in a few ps. VASP, in r²SCAN+rVV10 without spin, then relaxed each glass's atoms and volume at 0 K. Springs kept the hot anions from pairing. So fast a quench leaves more disorder than a real glass has, and the composition may really crystallise or unmix.", "cells": 6, "density": {"method": "The volume that VASP's r²SCAN+rVV10 gave after the learned potential's quench.", "known_error": "It was 4% from the measured density (root mean square) in 45 oxide glasses and dense films.", "g_per_cm3": 2.38}, "thermal_conductivity": {"method": "Calculated by the harmonic theory of Allen and Feldman, in r²SCAN+rVV10 without spin, by our plane-wave PAW DFT code. That relaxed each cell's atoms again at its volume, to 0.003 eV/Å, and found its force constants by perturbation theory, at 500 eV and Γ. They were interpolated to 4×4×4 wavevectors, with the long-ranged forces of the Born charges. A mode's diffusivity sums its couplings to the others by the heat flux, and we gave that sum's delta function a Gaussian's standard deviation of 1.4 to 1.5 meV, which is four spacings of the lower half of the modes. The modes have Bose–Einstein statistics, and the structure is frozen at every temperature. Anharmonicity, the long free paths of sound waves, any electrons' heat and a film's interfaces are left out.", "known_error": "It usually reads low, and it failed its check on films. For about 55 bulk oxide glasses at room temperature, it gave a median 0.8 of the measured value, and 0.65 to 1.1 for eight in ten. About a quarter of those were measured as diffusivities, which we multiplied by our own heat capacities. For 19 oxide and nitride films the median was 0.8 too, but that range was 0.5 to 1.6, and it predicted the changes between one laboratory's films no better than assuming none. In–Zn and In–Ga–Zn oxides read 0.45 to 0.75, and no oxide of Hf or Zr could be checked. Other temperatures are nearly unchecked, and the cold values can be much lower still, as Si₃N₄'s was at 100 K.", "numerical_tests": "In tests on three to fourteen oxide cells each, other k-points, a higher cutoff or HSE06 moved the value at 300 K by under 2%. Twice the atoms moved Al₂O₃'s by 2%, and SiO₂'s by −1 ± 8%. VASP's force constants, with our own sum, agreed within 3% in two cells.", "at_300_k_w_per_m_k": 0.902, "its_standard_error_over_the_cells": 0.02, "by_cell_at_300_k_w_per_m_k": {"1": 0.871, "2": 0.938, "3": 0.878, "4": 0.84, "5": 0.981, "6": 0.904}, "thermal_diffusivity_at_300_k_mm2_per_s": 0.505, "by_temperature_w_per_m_k": {"100 K": 0.441, "150 K": 0.619, "200 K": 0.743, "250 K": 0.834, "300 K": 0.902, "400 K": 0.994, "500 K": 1.05, "600 K": 1.09}}, "minimum_thermal_conductivity": {"method": "Cahill and Pohl's formula, for comparison, with the speeds of sound from Voigt's averages of VASP's r²SCAN+rVV10 elastic constants. For those a learned potential proposed how the ions follow a strain.", "known_error": "For about 75 oxides and nitrides, the value at 300 K was a median 1.0 times the measured one, and 0.7 to 1.6 for eight in ten. Such cells' Young's moduli average about a fifth under the measured ones, so the speeds are probably a tenth low.", "longitudinal_and_transverse_speeds_km_per_s": [6.08, 3.53], "at_300_k_w_per_m_k": 1.1, "at_high_temperature_w_per_m_k": 1.2}, "thermodynamics": {"method": "Our harmonic sums over the same r²SCAN+rVV10 modes of our DFT code, at constant volume.", "known_error": "They weren't checked against measurements. They leave out anharmonicity, expansion, the glass transition and the configurational entropy.", "heat_capacity_j_per_g_k": {"100 K": 0.267, "150 K": 0.421, "200 K": 0.551, "250 K": 0.659, "300 K": 0.749, "400 K": 0.884, "500 K": 0.974, "600 K": 1.04}, "vibrational_entropy_at_300_k_j_per_k_and_mole_of_atoms": 14.6, "zero_point_energy_mev_per_atom": 99.0}, "vibrations": {"method": "Our sums over the same harmonic r²SCAN+rVV10 modes and Allen–Feldman diffusivities of our DFT code, with the cells pooled. A participation ratio is 1 where all atoms share a mode's energy equally.", "known_error": "They weren't checked against measurements. In four cells of various glasses, VASP's wavenumbers agreed within about 5 cm⁻¹ (root mean square). So small a cell describes the lowest band poorly, and overstates a localised mode's participation ratio.", "columns": ["per cent of the modes", "their mean diffusivity in mm²/s", "per cent of the conductivity at 300 K", "their mean participation ratio at Γ", "per cent of the infrared intensity at Γ, by the Born charges of every cell"], "by_wavenumber_per_cm": {"0 to 100": [6.0, 0.886, 16.8, 0.43, 0.2], "100 to 200": [12.1, 0.731, 27.4, 0.46, 0.9], "200 to 300": [12.9, 0.577, 21.3, 0.46, 2.1], "300 to 400": [13.1, 0.445, 15.0, 0.48, 5.2], "400 to 500": [11.2, 0.328, 8.2, 0.45, 9.2], "500 to 600": [6.5, 0.272, 3.3, 0.35, 4.4], "600 to 700": [6.6, 0.327, 3.3, 0.35, 6.8], "700 to 800": [7.5, 0.251, 2.3, 0.28, 8.6], "800 to 900": [5.6, 0.144, 0.8, 0.19, 9.8], "900 to 1000": [3.8, 0.101, 0.3, 0.1, 11.7], "1000 to 1100": [7.5, 0.174, 0.7, 0.16, 25.2], "1100 to 1200": [6.1, 0.262, 0.6, 0.16, 14.0], "1200 to 1300": [1.2, 0.212, 0.1, 0.07, 1.9]}}, "dielectric_response": {"method": "Perturbation theory in r²SCAN+rVV10 by our DFT code, on a shifted 2×2×2 mesh, with the ions' part from the harmonic modes at Γ. One soft mode can dominate that part in a cell, so these are medians over every cell.", "known_error": "These weren't themselves checked against measurements. In 356 oxide cells both constants were a median 2% above those of a method in VASP, whose static constant erred by about 25% against measured oxides. That one was 1.6 to 1.8 times too high for five of nine films with much La or Zr, and only 0.4 to 0.6 of the four highest measured constants, those of Nb₂O₅, SrTa₂O₆, LaLuO₃ and a bismuth borate.", "electronic_dielectric_constant": 2.3, "static_dielectric_constant": 5.06, "mean_born_charges_e": {"Al": 2.64, "Ca": 2.33, "O": -1.65, "Si": 3.14}}, "run_times": ["r²SCAN+rVV10 relaxation, perturbation theory with a field and Allen–Feldman sums in our DFT code, 6 runs (98 to 103 atoms): 356 to 509 s each on 16 vCPUs (AMD EPYC)."]}